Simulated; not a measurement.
{"formula": "SrCuZnGa", "space_group": "R3m", "property": "plasma frequency and Fermi velocity", "method": {"name": "r²SCAN", "program": "The DFT code and BoltzTraP2 26.3.1", "known_error": "In our tests on 28 metals, its plasma frequencies missed the measured ones by 13% in the median and were mostly too high, most of all in the magnets Fe and FeSn, at 1.7 and 2.6 times the measured."}, "notes": ["BoltzTraP2 interpolated the bands from 765 irreducible k-points. The sums over the Fermi surface are at 300 K, without spin–orbit coupling. The plasma frequency is Drude's, unscreened. All electrons are taken to have one mean free path λ, which isn't calculated. Correlations that make electrons heavier are left out."], "values": {"plasma_frequency_eV": 5.14, "rms_fermi_velocity_1e5_m_per_s": 6.33, "resistivity_times_mean_free_path_1e-16_ohm_m2": 13.8, "lowest_plasma_frequency_eV": 3.3, "highest_plasma_frequency_eV": 5.85, "resistivity_times_mean_free_path_along_best_axis_1e-16_ohm_m2": 11.1, "resistivity_times_mean_free_path_along_worst_axis_1e-16_ohm_m2": 26.9}, "structure": {"cell": {"a": 4.274, "c": 16.584}, "sites": [["Sr", "3a", 0, 0, 0], ["Cu", "3a", 0, 0, 0.1888], ["Zn", "3a", 0, 0, 0.5159], ["Ga", "3a", 0, 0, 0.8043]], "relaxed_in": "r²SCAN", "starting_structure": "a calculated one from the Alexandria database"}, "ground_state": {"method": "r²SCAN", "program": "dft", "energy_above_hull_meV_per_atom": 54, "magnetic_order": "none"}, "notes_on_the_results": {"notes": ["The plasma frequency is 5.85 eV in the ab plane and 3.30 along c, with a root mean square of 5.14. On their own k-mesh, these sums have 0.55 states per eV and atom at the Fermi level.", "The resistivity times λ is 11.1 × 10⁻¹⁶ Ω m² in the ab plane and 26.9 along c, with a harmonic mean of 13.8."]}, "run_times": {"this_property": ["r²SCAN single point with band energies, 4 runs (4 atoms, 675 k-points): from 11 s (bands at 111 k-points) to 24 s (bands at 320 k-points) on 4 vCPUs (AMD EPYC), summing to 78 s.", "r²SCAN single point with band energies (4 atoms, 675 k-points, bands at 765 k-points): 11 s on 16 vCPUs (AMD EPYC).", "BoltzTraP2, band interpolation and Boltzmann transport, 3 runs (4 atoms, 3 bands): from 7 s (264 irreducible k-points) to 11 s (765 irreducible k-points) on 4 vCPUs (AMD EPYC), summing to 27 s.", "Together these used 9.9 vCPU-minutes."]}}